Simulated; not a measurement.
{"formula": "CsCuS4", "space_group": "P2_12_12_1", "property": "point defect", "of": {"defect": "Cu vacancy"}, "method": {"name": "HSE06 supercell at one k-point, with the atoms held where r²SCAN+rVV10 left them after a search in PBEsol, and corrected for its size", "program": "VASP 6.6.1, with our DFT code for the band gap and the permittivities, and pydefect 0.10.1 for the correction"}, "notes": ["Charges from +3 to −1 were calculated, in a supercell of 48 atoms whose images lie 10.2 Å apart. There, at one mean-value k-point, away from Γ, VASP relaxed 17 defect structures with PBEsol, and then, with r²SCAN+rVV10, the best at each charge that the defect held. A relaxation stops, often at its first step in the second functional, once it is predicted to gain under 4 meV more in the first or 8 meV in the second, and that gain is counted. One that runs out of steps may have up to 50 meV left. The size correction (after Kumagai and Oba) uses a static permittivity of 5.4 to 8.6 by axis.", "The remaining notes are on the crystal's structure and ground state.", "r²SCAN+rVV10 puts Cu's and Ag's filled d levels too high, so such a compound's gap is typically 0.6 to 1.1 eV too narrow, and can close."], "caution": "Some of these results are doubtful; see the notes after them.", "values": {"host_band_gap_eV": 2.85, "stable_charges": [1, 0, -1], "transition_levels": [{"charges": "+1/0", "above_valence_band_eV": 0.09, "below_conduction_band_eV": 2.76}, {"charges": "0/-1", "above_valence_band_eV": 0.64, "below_conduction_band_eV": 2.2}]}, "structure": {"cell": {"a": 5.208, "b": 8.713, "c": 13.472}, "sites": [["Cs", "4a", 0.1633, 0.0713, 0.3353], ["Cu", "4a", 0.0338, 0.1423, 0.0623], ["S", "4a", 0.0682, 0.568, 0.9239], ["S", "4a", 0.1212, 0.706, 0.5926], ["S", "4a", 0.1506, 0.3597, 0.8486], ["S", "4a", 0.1818, 0.9007, 0.0963]], "relaxed_in": "r²SCAN+rVV10", "starting_structure": "a measured one from the Crystallography Open Database"}, "ground_state": {"method": "r²SCAN+rVV10", "program": "our DFT code", "energy_above_hull_meV_per_atom": 5, "magnetic_order": "none"}, "notes_on_the_results": {"notes": ["From another starting structure this defect rearranged the whole cell, so a lower form exists, its energies are upper limits, and its levels may be wrong.", "VASP then ran HSE06 on three of the defect's structures and on the perfect cell, with the atoms held. Those are the states that were stable in r²SCAN or might become so, and the hybrid hasn't tested any other charge. The valence-band top is the perfect cell's highest level, moved by r²SCAN's step from its k-point to the true top, and the gap of 2.8 eV is HSE06's by our DFT code.", "As the Fermi level rises through the gap, the defect's charge goes from +1 to 0, then −1. (+1/0) lies 0.09 eV above the valence-band top and 2.76 eV below the conduction-band bottom. (0/−1) lies 0.64 eV above the valence-band top and 2.20 eV below the conduction-band bottom.", "Counting from the valence-band top, the study from r²SCAN+rVV10's energies, in the same gap, has (+1/0) at 0.49 eV; (0/−1) at 0.92 eV.", "At a charge of +1, its 4 nearest S (at first 2.27 to 2.33 Å away) move by up to 0.3 Å outwards and 0.7 Å inwards. At a charge of 0, with one unpaired electron and 76% of the atoms' spin on six S and two Cu, its 4 nearest S (at first 2.27 to 2.33 Å away) move by up to 0.4 Å outwards. At a charge of −1, its 4 nearest S (at first 2.27 to 2.33 Å away) move by 0.1 to 0.5 Å outwards.", "The level (+1/0) lies so near the valence-band top that the charge +1 may not be stable. HSE06 often makes so wide a gap too narrow, by a few tenths of an eV or, in the widest, by over 2 eV, so levels may lie further from one edge or both than is given, and one just inside the true gap may be missed.", "The remark that a lower form exists rests on a run at a charge of −3, beyond the charges that were calculated here. So a further charge may be stable, but that doesn't show a lower form at any of these."], "on_the_method": {"known_error": "This sort of defect wasn't checked systematically, but donors' levels deeper than 0.1 eV were 0.3 eV from measured ones on average, and anion vacancies' 0.5 eV."}}, "run_times": {"this_property": ["Our DFT code, r²SCAN single point (24 atoms, 16 k-points): 16 s on 4 vCPUs (AMD EPYC).", "Our DFT code, r²SCAN single point (24 atoms, 60 k-points): 18 s on 16 vCPUs (AMD EPYC).", "Our DFT code, r²SCAN single point with band energies, 3 runs (24 atoms, 16 k-points): from 12 s (bands at 19 k-points) to 35 s (bands at 48 k-points) on 16 vCPUs (AMD EPYC), summing to 64 s.", "Our DFT code, HSE06 single point with band energies (24 atoms, 20 k-points, bands at 3 k-points): 5.0 min on 32 vCPUs (Intel Xeon).", "Our DFT code, r²SCAN single point with band energies (24 atoms, 54 k-points, bands at 4 k-points): 11 s on 16 vCPUs (AMD EPYC).", "Our DFT code, r²SCAN DFPT Γ-point phonons, permittivity and Born charges with their ground state (24 atoms, 30 k-points, further k-points of its own for the field's response): 2.4 min on 16 vCPUs (AMD EPYC).", "pydefect, finite-size charge corrections, 19 runs: 2 to 3 s each on 4 vCPUs, summing to 43 s.", "Its runs, timed or not, include those on the perfect crystal, and the semilocal search for the defect's structures."]}}